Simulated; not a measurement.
{"formula": "InGa2Al", "space_group": "Pmmm", "property": "electric field gradients and quadrupole couplings", "method": {"name": "r²SCAN", "program": "dft", "known_error": "In our tests on 74 crystals, 83 quadrupole couplings of various elements lay typically 10% from the measured ones, and within 25% four times in five, though small ones can be far off."}, "notes": ["The gradients are for atoms at rest. Vzz is the tensor's principal value of largest size. A coupling is the size of eQVzz/h, for the isotope's tabulated quadrupole moment Q (Stone, IAEA, INDC(NDS)-0833, 2021).", "Spin–orbit coupling is left out, which can move the gradients at and beside In. In our tests it moved some heavy elements' by next to nothing, and Bi's in Bi₂Se₃ by over half."], "caution": "Some of these results are doubtful; see the notes after them.", "values": {"sites": {"In": {"Vzz_1e21_V_per_m2": -7.05, "asymmetry": 0.38, "isotope": "115In", "quadrupole_coupling_size_MHz": 132, "highest_NQR_line_MHz": 21.7}, "Ga": {"Vzz_1e21_V_per_m2": -1.67, "asymmetry": 0.55, "isotope": "69Ga", "quadrupole_coupling_size_MHz": 6.91, "highest_NQR_line_MHz": 3.63}, "Al": {"Vzz_1e21_V_per_m2": 0.6, "asymmetry": 0.41, "Vzz_axis": "along b (towards a neighbouring Al)", "isotope": "27Al", "quadrupole_coupling_size_MHz": 2.13, "highest_NQR_line_MHz": 0.62}}}, "structure": {"cell": {"a": 2.92, "b": 3.115, "c": 8.682}, "sites": [["In", "1a", 0, 0, 0], ["Ga", "2r", 0, 0.5, 0.2913], ["Al", "1d", 0.5, 0, 0.5]], "relaxed_in": "r²SCAN", "starting_structure": "a calculated one from the Alexandria database"}, "ground_state": {"method": "r²SCAN", "program": "dft", "energy_above_hull_meV_per_atom": 79, "magnetic_order": "none"}, "notes_on_the_results": {"notes": ["At Al, a coarser mesh of k-points changes the gradient by 6%.", "By Löwdin's projections, Al's p orbital along the axis of Vzz holds 0.61 electrons, and the two across it 0.64 each on average. These counts move charge from anions to cations, so they compare only between sites with like neighbours, and to about 0.03 electron. In our tests an imbalance of under 0.2 electron followed the gradient poorly.", "At In and Ga, a coarser mesh of k-points may change the gradient by up to a quarter, or by 0.04 × 10²¹ V/m² where it is small."]}, "run_times": {"this_property": ["r²SCAN single point with electric field gradients, 2 runs (4 atoms): 12 s (4,998 k-points) and 27 s (12,150 k-points) on 16 vCPUs (AMD EPYC).", "r²SCAN single point (4 atoms, 2,720 k-points): 26 s on 4 vCPUs (AMD EPYC).", "Together these used 12 vCPU-minutes."]}}